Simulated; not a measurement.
{"formula": "Fr2RbEuCl6", "space_group": "R-3m", "property": "Mössbauer parameters", "of": {"nucleus": "151Eu"}, "method": {"name": "r²SCAN+rVV10", "program": "dft", "known_error": "In our tests its isomer shifts missed 26 measured ones by 1.3 mm/s on average, of a range of 14."}, "notes": ["The parameters are for atoms at rest. Velocities are for the γ ray of 21.54 keV. The coupling is eQVzz, for the ground level's tabulated quadrupole moment Q of +903 mb (Stone, IAEA, INDC(NDS)-0833, 2021).", "The isomer shift is against EuF₃, from the density at the nucleus by a straight line that is fitted to the measured shifts of 26 sites. It spreads the shifts of Eu(II) about half as widely again as they are measured. For Eu(III) it has held only in oxides and a fluoride. Beside Cl and Br, r²SCAN left that ion partly divalent, and its shift 4 mm/s too low. We haven't compared this nucleus's calculated couplings with measured ones.", "Spin–orbit coupling is left out, which can move the gradients at and beside Eu. In our tests it moved some heavy elements' by next to nothing, and Bi's in Bi₂Se₃ by over half.", "The gradients are those of the magnetic state, whose order, uneven filling of the orbitals or slight distortion can give a site a gradient or an asymmetry that the structure's symmetry forbids.", "The line was fitted to shifts from −13.6 to +0.8 mm/s, so one outside that range may be further off.", "The remaining notes are on the crystal's structure and ground state.", "Nearly all the compounds of Fr from which the hull is built are copies of like elements' compounds, so a missing competing phase is likelier than usual.", "r²SCAN puts Eu's filled 4f levels too high, which narrows the gap of a compound of divalent Eu or closes it, and its volume can be 5% too small. It also binds trivalent Eu too weakly, by about 0.6 eV for each Eu atom beyond its usual error, in our test against measurement.", "Beside the open 4f shell of trivalent Ce, Eu or Yb, the gap in r²SCAN+rVV10 usually opens at the 4f levels, and was 4 to 8 times too narrow in our tests on five oxides.", "r²SCAN+rVV10 can choose the wrong magnetic order, or give one to a crystal that really has none."], "caution": "The crystal's structure or ground state is in some doubt; see the notes after the results.", "values": {"sites": {"Eu": {"isomer_shift_mm_per_s": 1.0, "quadrupole_coupling_mm_per_s": null}}}, "structure": {"cell": {"a": 7.855, "c": 21.298}, "sites": [["Fr", "6c", 0, 0, 0.2326], ["Rb", "3a", 0, 0, 0], ["Eu", "3b", 0, 0, 0.5], ["Cl", "18h", 0.1632, 0.8368, 0.5698]], "relaxed_in": "r²SCAN+rVV10", "starting_structure": "a guess, made by putting other elements into another crystal's structure, with its cell estimated from like compounds, by learned potentials and a fit to DFT's volumes"}, "ground_state": {"method": "r²SCAN+rVV10", "program": "dft", "energy_above_hull_meV_per_atom": 32, "magnetic_order": "ferromagnetic", "kind_of_order_is_decided_in_this_method": false}, "notes_on_the_results": {"notes": ["At Eu the calculation gives a quadrupole coupling eQVzz of +2.52 mm/s, from Vzz = +2.00 along c and η = 0, with Vzz in 10²¹ V/m².", "No quadrupole coupling is given as a value, since the f shell isn't half full, and this calculation can't be relied on for which of its orbitals are filled.", "No hyperfine field is given, since in our tests at Eu and Gd its contact part was 3 to 8 times the whole measured field.", "The remaining notes are on the crystal's structure and ground state.", "The crystal's relaxation began in space group Fm-3m with 10 atoms in the primitive cell, and didn't keep that symmetry.", "Its Eu has a moment of about 6 μB, which marks it as trivalent, or nearly so. The real trivalent ion has no moment in its ground state, since its orbital moment, which is left out here, cancels its spin. r²SCAN+rVV10 also puts its one empty majority-spin 4f level at or just above the Fermi level, which closes any real gap or makes it far too narrow.", "The magnetic order is undecided, since the lowest states are too close to rank with confidence. The spins lie 7.9 Å or more apart and hardly couple, so they would be paramagnetic at all but the lowest temperatures.", "The gap depends on the order: in r²SCAN+rVV10 and on the same k-points, another state, with opposed spins and no net moment, has a gap that is 0.08 eV wider."]}, "run_times": {"this_property": ["r²SCAN+rVV10 single point with electric field gradients (10 atoms, 100 k-points, spin-polarised): 1.8 min on 4 vCPUs (Intel Xeon)."]}}